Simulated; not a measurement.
{"formula": "Ca10Al3Ti4Ta3Si10O50", "space_group": "P-1", "property": "effective masses", "method": {"name": "r²SCAN without spin–orbit coupling or phonons, as the bare bands' conductivity masses, averaged over each edge's carriers at 300 K", "program": "The DFT code and BoltzTraP2 26.3.1", "known_error": "We have no test on bands as narrow as its holes', whose masses depend strongly on the functional, and whose real carriers often hop as small polarons, while in our tests the electrons' masses of 12 semiconductors were 8% off HSE06's."}, "notes": ["A carrier's mass is the harmonic mean over directions.", "The distance to the next band is the least at one k-point, among the states within 0.1 eV of the edge.", "Values are capped at 50 mₑ. A heavier mass is only rough, and the interpolation's noise can make it far too light.", "The calculated cell is nearly 5 copies of a smaller one. That folds the bands, so the next band can be the same one, brought from another wavevector.", "The remaining notes are on the crystal's structure and ground state.", "In a wide-gap oxide of Ti, V, Nb, Ta, Mo or W, the gap in r²SCAN is typically 0 to 15% below the measured edge of absorption, by our tests."], "values": {"electron_mass_mₑ": 2.3, "electron_masses_by_direction_mₑ": {"along b": 0.84, "at 3° from the normal to the bc plane": 8.6, "normal to the ab plane": "over 50"}, "electron_density_of_states_mass_mₑ": 2.9, "effective_density_of_conduction_states_at_300_K_per_cm3": 1.2e+20, "distance_to_the_next_conduction_band_eV": 0.02, "hole_mass_mₑ": 7.6, "hole_masses_by_direction_mₑ": {"at 8° from b": 3.1, "at 13° from the normal to the bc plane": 15, "at 8° from the normal to the ab plane": "over 50"}, "hole_density_of_states_mass_mₑ": 7.7, "effective_density_of_valence_states_at_300_K_per_cm3": 5.4e+20, "distance_to_the_next_valence_band_eV": 0.01}, "structure": {"cell": {"a": 5.409, "b": 7.037, "c": 24.905, "alpha": 84.65, "beta": 86.01, "gamma": 76.53}, "sites": [["Ca", "2i", 0.058, 0.9152, 0.1326], ["Ca", "2i", 0.1425, 0.4835, 0.266], ["Ca", "2i", 0.2638, 0.2863, 0.5348], ["Ca", "2i", 0.3363, 0.9059, 0.667], ["Ca", "2i", 0.457, 0.7134, 0.9324], ["Al", "1a", 0, 0, 0], ["Al", "2i", 0.3977, 0.8005, 0.7995], ["Ti", "2i", 0.1988, 0.9034, 0.3991], ["Ti", "2i", 0.2006, 0.401, 0.401], ["Ta", "1c", 0, 0.5, 0], ["Ta", "2i", 0.4009, 0.2988, 0.8005], ["Si", "2i", 0.0508, 0.3781, 0.1376], ["Si", "2i", 0.1523, 0.0199, 0.2634], ["Si", "2i", 0.2451, 0.788, 0.5357], ["Si", "2i", 0.353, 0.4145, 0.663], ["Si", "2i", 0.4495, 0.1774, 0.9378], ["O", "2i", 0.0316, 0.6565, 0.5364], ["O", "2i", 0.0402, 0.4384, 0.8234], ["O", "2i", 0.0839, 0.5656, 0.6486], ["O", "2i", 0.1003, 0.7423, 0.9872], ["O", "2i", 0.0992, 0.9213, 0.3241], ["O", "2i", 0.1057, 0.4758, 0.0765], ["O", "2i", 0.1016, 0.664, 0.4135], ["O", "2i", 0.117, 0.833, 0.7516], ["O", "2i", 0.158, 0.9615, 0.5772], ["O", "2i", 0.1715, 0.7432, 0.862], ["O", "2i", 0.2268, 0.0568, 0.9378], ["O", "2i", 0.2423, 0.8387, 0.2232], ["O", "2i", 0.2815, 0.9696, 0.0478], ["O", "2i", 0.2926, 0.3203, 0.7239], ["O", "2i", 0.3014, 0.1376, 0.3862], ["O", "2i", 0.3009, 0.8853, 0.4754], ["O", "2i", 0.2991, 0.0573, 0.8132], ["O", "2i", 0.3201, 0.2321, 0.1522], ["O", "2i", 0.3591, 0.3607, 0.9768], ["O", "2i", 0.3744, 0.1423, 0.2622], ["O", "2i", 0.4318, 0.4568, 0.3367], ["O", "2i", 0.4406, 0.2371, 0.6232], ["O", "2i", 0.4841, 0.3626, 0.4498], ["O", "2i", 0.4946, 0.724, 0.1232], ["O", "2i", 0.4971, 0.5425, 0.787]], "relaxed_in": "r²SCAN", "starting_structure": "a calculated one from the Materials Project"}, "ground_state": {"method": "r²SCAN", "program": "dft", "energy_above_hull_meV_per_atom": 3, "magnetic_order": "none"}, "notes_on_the_results": {"notes": ["Electrons: 0.84 mₑ along b, 8.55 at 3° from the normal to the bc plane and over 62000 normal to the ab plane, with a harmonic mean of 2.28. Their density-of-states mass, with all bands and valleys, is 2.86 mₑ. At the edge's own wavevector, the next band lies 0.04 eV higher. Among the states within 0.1 eV of the edge, that vertical distance falls to about 0.02 eV.", "Holes: 3.15 mₑ at 8° from b, 14.9 at 13° from the normal to the bc plane and 84 at 8° from the normal to the ab plane, with a harmonic mean of 7.57. Their density-of-states mass, with all bands and valleys, is 7.70 mₑ. At the edge's own wavevector, the next band lies 0.05 eV lower. Among the states within 0.1 eV of the edge, that vertical distance falls to about 0.01 eV."]}, "run_times": {"this_property": ["r²SCAN single point with band energies, 8 runs (80 atoms, 18 k-points): from 20 s (bands at 1 k-point) to 6.8 min (bands at 263 k-points) on 16 vCPUs (Intel Xeon), summing to 28 min.", "BoltzTraP2, band interpolation and Boltzmann transport (80 atoms, 26 bands, 546 irreducible k-points): 6 s on 4 vCPUs (Intel Xeon).", "Together these used 7.5 vCPU-hours."]}}